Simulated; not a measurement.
{"formula": "ScSI", "space_group": "Pmmn", "property": "each d shell's own U and V, and the gap and moments with them", "method": {"name": "linear response for U and V, starting from the crystal as relaxed in r²SCAN+rVV10", "program": "dft", "settings": {"element": "Sc"}, "run_in": "PBEsol+U+V", "as_run": ["The DFT code calculated U and V by linear response in PBEsol, without spin and with no atom moved, and repeated that until they were self-consistent."], "by_quantity": ["band gap: PBEsol with its own U and V"], "in_general": "U, the repulsion within a d shell, and V, that with the ligands' p shells, come from their occupations' response to shifted levels, self-consistently in PBEsol, on the ground state's structure and magnetic order. A U belongs to its functional and orbitals, here the 2+ ions'. Gaps missed measured ones by 0.7 eV on average. A 3d oxide's valence top can be falsely O p, as in LiCoO₂. The DFT code calculates the states, their responses and each U and V. Our own scripts take means, gaps and orbitals' shares from its outputs, and the middle of any V that it gives only as a range.", "caveats": ["U and V are calculated, but the orbitals on which they act were chosen here partly for giving gaps nearer to some measured ones, perhaps including this crystal's."]}, "notes": ["The DFT code calculated U and V by linear response in PBEsol, without spin and with no atom moved, and repeated that until they were self-consistent."], "values": {"mean_U_by_linear_response_in_eV": 4.09, "mean_V_to_the_ligands_by_linear_response_in_eV": 0.3, "band_gap_by_PBEsol+U+V_in_eV": 2.47, "largest_moment_of_an_atom_by_PBEsol+U+V_in_μB": 0, "d_share_of_the_valence-band_top_by_PBEsol+U+V_in_%": 0}, "structure": {"origin_choice": 2, "cell": {"a": 3.901, "b": 5.07, "c": 8.939}, "sites": [["Sc", "2a", 0.25, 0.25, 0.1122], ["S", "2b", 0.25, 0.75, 0.0767], ["I", "2b", 0.25, 0.75, 0.6512]], "relaxed_in": "r²SCAN+rVV10", "starting_structure": "a calculated one, made by putting other elements into a structure from the Materials Project or the Crystallography Open Database and relaxing it with the learned potential PET-OMat"}, "notes_on_the_results": {"notes": ["U: Sc 4.09 eV. V: Sc–I 0.15 eV at 2.88 Å; Sc–S 0.45 eV at 2.55 Å and 0.29 eV at 2.58 Å.", "Raising the d levels of one Sc atom drives electrons out of its shell at 0.311 per eV with the potential held, and at 0.137 once the other electrons have responded. U is roughly the difference of those two rates' reciprocals.", "Occupations of the natural d orbitals, out of 1: Sc, 1.18 electrons, 0.21 × 2, 0.06 × 3 of each spin.", "Band gap: U and V give 2.47 eV, the same U alone gives 2.41 eV, and plain PBEsol gives 1.61 eV.", "Within 0.3 eV of the k-mesh's band edges, the valence band is 69% I p and 30% S p, and the conduction band 80% Sc d, 4% S p and 4% I p. Here d is counted on the 2+ ions' orbitals."]}, "run_times": {"this_calculation": ["PBEsol+U+V self-consistent Hubbard parameters by DFPT with ground states and bands (6 atoms, 18 k-points, 18-point q-mesh): 4.5 min on 4 vCPUs (Intel Xeon)."]}}